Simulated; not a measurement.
{"property": "hyperfine couplings of a paramagnetic defect, as ESR and ENDOR would see them", "host": "diamond", "formula": "C", "defect": "an interstitial C next to an interstitial C", "symbol": "C_i–C_i", "charge": -1, "spin_S": "1/2", "method": "Every coupling is calculated by DFT, and not measured, in the plane-wave PAW program VASP 6.6.1 (a patched build), with the tensors as in Szász, Hornos, Marsman and Gali (Phys. Rev. B 88, 075202). Each is under its method's name: the screened hybrid HSE06; DD-PBE0, an unscreened hybrid with a share of 1/ε∞ = 0.173 of exact exchange (with ε∞ from r²SCAN in our DFT code); the meta-GGA r²SCAN; or the GGA PBEsol. With less exact exchange a trapped carrier tends to spread further. The cell has 216 sites, on r²SCAN's lattice from our DFT code, with the Γ point alone, a cutoff of 400 eV and the PAW files C. The starting structure and the spin came from an earlier search over sites, shapes and spins, in r²SCAN and HSE06 in our DFT code. HSE06 relaxed it at that spin, aiming at forces under 0.05 eV/Å. Each method was then made self-consistent at that one structure and spin, from HSE06's orbitals. The contact term includes VASP's perturbative term for the core's polarisation at C, which VASP finds with a GGA's potential in every method. The calculation is scalar-relativistic, with no spin–orbit coupling, and so has no g shift and no orbital term. It has no vibrations either. Nuclear spins, moments and abundances are from EasySpin's table, after Stone (IAEA INDC(NDS)-0658 and 0650).", "lab_check": "For nuclei other than transition-metal guests' own, the method passed its check against 73 measured couplings of 45 centres: HSE06's median error in a coupling's size was 7%, with 65 within 30%. DD-PBE0's was 7%, r²SCAN's 10% and PBEsol's 19%. HSE06's median error in 16 measured quadrupole couplings' sizes was 8%, and 58 of 71 centres had the point group of their source's model. Signs weren't checked, and many of the measured values were read from abstracts or from others' tables. Another 8 measured centres have no finished calculation.", "known_error": "In tests in HSE06 on a few centres, the largest coupling of the atom with the most spin changed by up to 7% in a cell twice as large (5 centres, in SiC, AlN, Si₃N₄ and HfO₂), by up to 3% with a higher cutoff and finer grids (9 centres), and by under 1% when relaxed further (10). In the first two of those tests, weaker couplings changed by up to 11% and 6%. All of those were at the Γ point. For five more centres in smaller cells of InGaZnO₄, In₂O₃ and ZnO, three of them at a mean-value point, the higher cutoff and finer grids changed none by over 4%. In narrower gaps the spin reaches further, and the errors are larger: for Se⁺ in Si, in PBEsol, 512 sites on a mesh changed the nearest Si's coupling by about 20%, and a weaker one by over a factor of two. Each PAW file was tested on a few small radicals or free ions, against all-electron X2C in PySCF in the same functional, with the coupling's operator by our own code. Each isotope below has VASP's error in a for the worst test with s-like spin, and for the worst with pure p or d spin, whose a comes from polarisation alone, where there was such a test. Those errors are percentages of the all-electron HSE06 value, and a positive one lies on the side away from zero. With p or d spin, much of r²SCAN's and PBEsol's difference from HSE06 in a is this error in the core's treatment, so b and the atoms' spins compare the functionals more fairly. The field gradients weren't tested in that way. Quadrupole couplings of B, Zn, Ga, Ge and In may be somewhat off. Searching 61 defects again, with three times the random moves, found a lower state at 7 of their 183 stable charges (4%).", "definitions": "Couplings are for H = S·A·I, with the state's whole spin S, and include the sign of the isotope's magnetic moment. The isotropic part a is the contact term. The axial part b is half of the dipolar principal value of largest size, so an axial tensor has a + 2b along its axis and a − b across it. At g = 2, 28.0 MHz splits a line by 1 mT. Vzz is the electric field gradient's principal value of largest size, and η is |Vxx − Vyy|/|Vzz|. In the methods other than HSE06, b and Vzz are from the principal values whose axes lie nearest to HSE06's. An atom's spin is the net spin, in electrons, of all the space that is nearer to it than to any other atom, so a vacancy's is shared among its neighbours. The parts by angular momentum are those within its PAW sphere, which misses much of a diffuse orbital and can take in some of a neighbour's. Places are in Å from the defect's middle. They and the axes are in the Cartesian frame of the primitive cell below. A small v is a vacancy.", "structure_in_HSE06": {"in_words": "One C lies 0.83 Å from a 4-fold site of C, with 3 C at 1.28 to 1.38 Å. One C lies 0.87 Å from a 4-fold site of C, with 3 C at 1.36 to 1.43 Å. One C lies 0.82 Å from a 4-fold site of C, with 3 C at 1.28 to 1.41 Å. A 4-fold site of C is empty, 1.41 Å from the C, 1.21 Å from the C and 1.34 Å from the C. Of the host's other atoms, these have drawn together: C–C from 2.52 to 1.53 Å. Of the host's other atoms, these have drawn apart: C–C from 1.54 to 2.37 Å, C–C from 1.54 to 2.41 Å and C–C from 1.54 to 2.44 Å. A host's atom between the sites, with an empty site beside it, has sometimes just swung aside, with its bonds whole.", "atoms_as_element_x_y_z_spin": ["C 1.00 0.75 -0.15 0.28", "C -0.80 -1.01 -0.09 0.00", "C -0.85 -0.12 -1.01 0.04", "C -0.20 1.05 -0.85 0.00", "C 0.81 0.33 1.14 0.00", "C -0.25 -0.77 1.14 0.01", "C -1.66 -0.43 -2.09 0.00", "C -1.63 -2.11 -0.36 0.00", "C 2.10 1.63 -0.37 0.01", "C 1.29 -1.18 -1.18 0.34", "C -2.56 -1.26 -1.20 0.00", "C -1.45 1.68 -0.10 0.04", "C 1.26 2.59 -1.17 0.01"]}, "spin_on_all_atoms_by_element": {"HSE06": {"C": 1.0}, "DD-PBE0": {"C": 1.0}, "r²SCAN": {"C": 1.0}, "PBEsol": {"C": 1.0}}, "isotopes": {"¹³C": {"I": "1/2", "γ/2π_MHz/T": 10.708, "natural_abundance_percent": 1.07, "tests_on_radicals": {"with s-like spin": {"all_electron_a_in_HSE06_MHz": 288, "VASP's_error_percent": {"HSE06": 1, "r²SCAN": 9, "PBEsol": 5}}, "with pure p spin": {"all_electron_a_in_HSE06_MHz": 83.2, "VASP's_error_percent": {"HSE06": 5, "r²SCAN": 40, "PBEsol": 19}}, "VASP's_error_in_b_in_HSE06_percent": 3}}}, "about_the_shells": "No symmetry was imposed on the runs. The approximate point group has those of the crystal's operations that keep the nearby atoms within 0.07 Å (0.2 Å in a flexible network, if its bonds match), and the main spins and their couplings within 15%, in HSE06 or on a mesh if one was run. Spins and tensors are averaged over it, since the supercell and its k-point often have less symmetry than the defect. Where they split like nuclei by more than that, the group found is too low. A shell is the nuclei of one element that lie about as far from the defect's middle and whose principal values match within about 5% of the largest, by symmetry or by chance. Its values are their mean, and its place, neighbours and axis are those of one of them. Only the defect's own atoms, those with the most spin and the most strongly coupled are given, and none that lies nearly as close to the defect's image in the next cell. The values are for one frozen structure, whose spin can be gathered on fewer atoms than ESR finds. A real centre that hops or tunnels between like distortions shows their average, and one on another of the host's sites may differ.", "approximate_point_group": "C1", "shells": [{"nucleus": "¹³C", "count": 1, "role": "the defect's own", "place_Å": "1.00 0.75 -0.15", "from_the_nearest_atom_with_the_most_spin_Å": 2.21, "neighbours": "3 C at 1.36 to 1.43 Å", "spin_on_each_atom": {"HSE06": 0.275, "DD-PBE0": 0.263, "r²SCAN": 0.255, "PBEsol": 0.215}, "spin_in_its_sphere_in_HSE06": {"s": 0.027, "p": 0.176}, "isotropic_a_MHz": {"HSE06": 163, "DD-PBE0": 153, "r²SCAN": 166, "PBEsol": 123}, "core's_part_of_a_in_HSE06_MHz": -36.0, "axial_b_MHz": {"HSE06": 32.1, "DD-PBE0": 30.7, "r²SCAN": 30.5, "PBEsol": 24.6}, "principal_values_in_HSE06_MHz": [228, 132, 131], "axis_of_b_in_HSE06": "-0.33 0.79 0.52"}, {"nucleus": "¹³C", "count": 1, "role": "the defect's own", "place_Å": "-0.85 -0.12 -1.01", "from_the_nearest_atom_with_the_most_spin_Å": 2.4, "neighbours": "3 C at 1.28 to 1.38 Å", "spin_on_each_atom": {"HSE06": 0.037, "DD-PBE0": 0.036, "r²SCAN": 0.041, "PBEsol": 0.031}, "spin_in_its_sphere_in_HSE06": {"s": 0.001, "p": 0.028}, "isotropic_a_MHz": {"HSE06": 4.19, "DD-PBE0": 3.6, "r²SCAN": 8.16, "PBEsol": 1.96}, "core's_part_of_a_in_HSE06_MHz": -6.51, "axial_b_MHz": {"HSE06": 5.18, "DD-PBE0": 5.05, "r²SCAN": 5.79, "PBEsol": 4.36}, "principal_values_in_HSE06_MHz": [14.5, -2.06, 0.09], "axis_of_b_in_HSE06": "-0.55 0.77 0.31"}, {"nucleus": "¹³C", "count": 1, "role": "the defect's own", "place_Å": "-0.80 -1.01 -0.09", "from_the_nearest_atom_with_the_most_spin_Å": 2.36, "neighbours": "3 C at 1.28 to 1.41 Å", "spin_on_each_atom": {"HSE06": 0.0, "DD-PBE0": 0.002, "r²SCAN": -0.005, "PBEsol": 0.006}, "spin_in_its_sphere_in_HSE06": {"p": -0.003}, "isotropic_a_MHz": {"HSE06": 2.48, "DD-PBE0": 2.9, "r²SCAN": 2.08, "PBEsol": 4.29}, "core's_part_of_a_in_HSE06_MHz": 0.74, "axial_b_MHz": {"HSE06": 0.65, "DD-PBE0": 0.62, "r²SCAN": 0.71, "PBEsol": 0.66}, "principal_values_in_HSE06_MHz": [3.78, 2.27, 1.39], "axis_of_b_in_HSE06": "0.72 0.41 -0.56"}, {"nucleus": "¹³C", "count": 1, "role": "the one with the most spin in HSE06", "place_Å": "1.29 -1.18 -1.18", "neighbours": "3 C at 1.49 to 1.54 Å", "spin_on_each_atom": {"HSE06": 0.342, "DD-PBE0": 0.328, "r²SCAN": 0.325, "PBEsol": 0.274}, "spin_in_its_sphere_in_HSE06": {"s": 0.039, "p": 0.206}, "isotropic_a_MHz": {"HSE06": 246, "DD-PBE0": 232, "r²SCAN": 246, "PBEsol": 188}, "core's_part_of_a_in_HSE06_MHz": -40.9, "axial_b_MHz": {"HSE06": 37.1, "DD-PBE0": 35.7, "r²SCAN": 36.3, "PBEsol": 29.2}, "principal_values_in_HSE06_MHz": [321, 210, 208], "axis_of_b_in_HSE06": "-0.60 0.61 0.52"}, {"nucleus": "¹³C", "count": 1, "place_Å": "-1.45 1.68 -0.10", "from_the_nearest_atom_with_the_most_spin_Å": 4.11, "neighbours": "4 C at 1.49 to 1.58 Å", "spin_on_each_atom": {"HSE06": 0.038, "DD-PBE0": 0.038, "r²SCAN": 0.04, "PBEsol": 0.036}, "spin_in_its_sphere_in_HSE06": {"s": 0.007, "p": 0.022}, "isotropic_a_MHz": {"HSE06": 51.3, "DD-PBE0": 51.5, "r²SCAN": 55.7, "PBEsol": 51.0}, "core's_part_of_a_in_HSE06_MHz": -3.83, "axial_b_MHz": {"HSE06": 4.0, "DD-PBE0": 3.98, "r²SCAN": 4.13, "PBEsol": 3.6}, "principal_values_in_HSE06_MHz": [59.3, 47.4, 47.2], "axis_of_b_in_HSE06": "0.61 -0.56 -0.56"}, {"nucleus": "¹³C", "count": 1, "place_Å": "2.97 -2.90 -1.07", "from_the_nearest_atom_with_the_most_spin_Å": 2.4, "neighbours": "4 C at 1.53 to 1.55 Å", "spin_on_each_atom": {"HSE06": 0.021, "DD-PBE0": 0.021, "r²SCAN": 0.021, "PBEsol": 0.02}, "spin_in_its_sphere_in_HSE06": {"s": 0.004, "p": 0.009}, "isotropic_a_MHz": {"HSE06": 31.8, "DD-PBE0": 31.8, "r²SCAN": 33.2, "PBEsol": 31.2}, "core's_part_of_a_in_HSE06_MHz": -1.07, "axial_b_MHz": {"HSE06": 1.82, "DD-PBE0": 1.76, "r²SCAN": 1.77, "PBEsol": 1.48}, "principal_values_in_HSE06_MHz": [35.4, 30.0, 29.9], "axis_of_b_in_HSE06": "-0.47 0.56 0.68"}, {"nucleus": "¹³C", "count": 1, "place_Å": "3.01 0.69 -1.15", "from_the_nearest_atom_with_the_most_spin_Å": 2.54, "neighbours": "4 C at 1.50 to 1.55 Å", "spin_on_each_atom": {"HSE06": 0.023, "DD-PBE0": 0.023, "r²SCAN": 0.023, "PBEsol": 0.022}, "spin_in_its_sphere_in_HSE06": {"s": 0.004, "p": 0.013}, "isotropic_a_MHz": {"HSE06": 29.3, "DD-PBE0": 29.1, "r²SCAN": 30.4, "PBEsol": 28.3}, "core's_part_of_a_in_HSE06_MHz": -2.28, "axial_b_MHz": {"HSE06": 2.62, "DD-PBE0": 2.56, "r²SCAN": 2.6, "PBEsol": 2.24}, "principal_values_in_HSE06_MHz": [34.5, 27.8, 25.6], "axis_of_b_in_HSE06": "-0.42 0.60 0.68"}, {"nucleus": "¹³C", "count": 1, "place_Å": "2.93 2.44 0.69", "from_the_nearest_atom_with_the_most_spin_Å": 4.39, "neighbours": "4 C at 1.55 to 1.56 Å", "spin_on_each_atom": {"HSE06": 0.016, "DD-PBE0": 0.016, "r²SCAN": 0.017, "PBEsol": 0.015}, "spin_in_its_sphere_in_HSE06": {"s": 0.004, "p": 0.008}, "isotropic_a_MHz": {"HSE06": 29.0, "DD-PBE0": 29.4, "r²SCAN": 31.8, "PBEsol": 31.4}, "core's_part_of_a_in_HSE06_MHz": -1.14, "axial_b_MHz": {"HSE06": 1.7, "DD-PBE0": 1.66, "r²SCAN": 1.68, "PBEsol": 1.41}, "principal_values_in_HSE06_MHz": [32.4, 27.5, 27.0], "axis_of_b_in_HSE06": "0.69 0.42 0.60"}], "agreement_between_methods": {"about": "Each is against HSE06. The overlap is 1 − Σ|s − s′|/Σ(|s| + |s′|) over all atoms, and is 1 where their spins are the same. The counts and the mean are over the shells above that have a principal value of 5 MHz or more in HSE06, and the mean is of the changes' sizes, in the principal value whose axis lies nearest to that of HSE06's largest.", "DD-PBE0": {"overlap_of_the_atoms'_spins": 0.97, "shells_with_the_same_sign_of_a": "7 of 7", "same_strongest_shell": true, "mean_change_in_the_largest_principal_value_percent": 3}, "r²SCAN": {"overlap_of_the_atoms'_spins": 0.95, "shells_with_the_same_sign_of_a": "7 of 7", "same_strongest_shell": true, "mean_change_in_the_largest_principal_value_percent": 9}, "PBEsol": {"overlap_of_the_atoms'_spins": 0.86, "shells_with_the_same_sign_of_a": "7 of 7", "same_strongest_shell": true, "mean_change_in_the_largest_principal_value_percent": 13}}, "host_crystal": {"space_group": "Fd-3m", "primitive_cell_Å": ["0.0000 1.7799 -1.7799", "-1.7799 -1.7799 0.0000", "0.0000 1.7799 1.7799"], "supercell_matrix": [[-3, 0, 3], [-3, 0, -3], [-3, -6, -3]], "nearest_image_Å": 10.7}, "run_times": ["a rough start in PBEsol or PBEsol+U, an HSE06 relaxation, and the couplings in HSE06 and then in the three other methods, in VASP (218 atoms): 4,013 s on 16 vCPUs (AMD EPYC)."]}